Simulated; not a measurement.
{"series": "X–H + H on an anion → bare X + H₂, in a cell of charge +1 (X is the site's own atom), at the dangling bond that H159 leaves in a stack of Si₃N₄ on the polar faces of Al₀.₂₅Ga₀.₇₅N, and in stacks of the same bonding, by the channel's share of Al", "what_changes": "the channel's share of Al", "about": "These values are gathered from the members' own records, and the series may have further members that aren't given here. A pair of members is compared in the methods that have both. The methods disagree on it if two put it in opposite orders, each by more than any stated margin, and it's otherwise too close to tell if one is within that margin. Signs are counted likewise. A percentage is null where the mean size is within the margin. Agreement between methods doesn't show that they're right.", "quantities": [{"quantity": "the barrier from the start, in eV", "methods_and_checks": [{"for": ["0%: a dangling bond on Ga, backed by three N, with GaN"], "about": "Plane-wave PAW DFT, with waves that fade out about a cutoff of 510 eV and end at 561, the one k-point (¼, ¼, ¼) and 0.01 eV of Gaussian smearing. A learned potential proposed each route, and r²SCAN and HSE06 each relaxed its ends and its elastic band, unless a member's note says otherwise. The other hybrids are single points on HSE06's path, and the other functionals on r²SCAN's. Each member has its own lowest route, so the partner atoms can differ, as well as what the series changes. A route has a start and an end. Each is this route's own local minimum, with the reactants or the products side by side, and their lowest form can lie well under it. A site alone was relaxed once from the clean stack's structure, with no search for lower forms. Against 10 measured activation energies of H₂'s reaction with dangling bonds and of the H's loss, with zero-point terms, HSE06 was 0.35 eV off on average (16% of their size). That missed our marks, but beat predicting no change between like cases. The others' mean misses were: HISS 0.36 eV (17%), r²SCAN 0.39 eV (18%). At the Si and Ge of a channel, its barriers counted from H₂ in the gas were on average 0.33 eV too low (21%), and its energies to free an H atom 0.48 eV too high (18%). Some of the measured barriers count from H₂ dissolved in the oxide, which could move that first error by 0.1 eV (6%) either way. Those are all in Si, SiGe, SiC or SiO₂, and no other material's, passivant's or step's energy was checked. For Si₃N₄ on the polar faces of GaN, the HSE06 barrier for holes from amorphous Si₃N₄ into GaN, at its (0001) face, is 0.10 eV (23%) over the median of 4 laboratories' measurements, which span 1.6 eV. For Si₃N₄ on the polar faces of GaN, the HSE06 barrier for holes from GaN into amorphous Si₃N₄, at its (000-1) face, is 0.51 eV (11% of the latter layer's calculated gap) under the median of 2 laboratories' measurements. At the nitride's K centre (a dangling bond on Si with three N behind it), HSE06 had the neutral's spin on that Si, as measured, at 6 of 6 sites, and the measured negative U at 2 of 6 sites (with no value at 1). The mean of its two levels was 1.22 eV too low (27% of the gap). This is no independent check. "}, {"for": ["25%: a dangling bond on Al, backed by three N, with Al₀.₂₅Ga₀.₇₅N"], "about": "Plane-wave PAW DFT, with waves that fade out about a cutoff of 510 eV and end at 561, the one k-point (¼, ¼, ¼) and 0.01 eV of Gaussian smearing. A learned potential proposed each route, and r²SCAN and HSE06 each relaxed its ends and its elastic band, unless a member's note says otherwise. The other hybrids are single points on HSE06's path, and the other functionals on r²SCAN's. Each member has its own lowest route, so the partner atoms can differ, as well as what the series changes. A route has a start and an end. Each is this route's own local minimum, with the reactants or the products side by side, and their lowest form can lie well under it. A site alone was relaxed once from the clean stack's structure, with no search for lower forms. Against 10 measured activation energies of H₂'s reaction with dangling bonds and of the H's loss, with zero-point terms, HSE06 was 0.35 eV off on average (16% of their size). That missed our marks, but beat predicting no change between like cases. The others' mean misses were: HISS 0.36 eV (17%), r²SCAN 0.39 eV (18%). At the Si and Ge of a channel, its barriers counted from H₂ in the gas were on average 0.33 eV too low (21%), and its energies to free an H atom 0.48 eV too high (18%). Some of the measured barriers count from H₂ dissolved in the oxide, which could move that first error by 0.1 eV (6%) either way. Those are all in Si, SiGe, SiC or SiO₂, and no other material's, passivant's or step's energy was checked. For Si₃N₄ on the polar faces of Al₀.₂₅Ga₀.₇₅N, the HSE06 barrier for holes from Al₀.₂₅Ga₀.₇₅N into amorphous Si₃N₄, at its (0001) face, is 0.83 eV (19% of the latter layer's calculated gap) under one laboratory's measurement. For Si₃N₄ on the polar faces of Al₀.₂₅Ga₀.₇₅N, the HSE06 barrier for electrons from Al₀.₂₅Ga₀.₇₅N into amorphous Si₃N₄, at its (0001) face, is 0.70 eV (94%) over one laboratory's measurement. At the nitride's K centre (a dangling bond on Si with three N behind it), HSE06 had the neutral's spin on that Si, as measured, at 6 of 6 sites, and the measured negative U at 2 of 6 sites (with no value at 1). The mean of its two levels was 1.22 eV too low (27% of the gap). This is no independent check. "}], "members": [{"member": "0%: a dangling bond on Ga, backed by three N, with GaN", "HSE06": 0.36, "HISS": 0.46, "r²SCAN": 0.27}, {"member": "25%: a dangling bond on Al, backed by three N, with Al₀.₂₅Ga₀.₇₅N", "HSE06": 1.09, "HISS": 1.15, "r²SCAN": 1.09}], "agreement": {"margin": 0.05, "all methods": {"on_each_member's_sign": {"agree": 2, "disagree": 0}, "on_each_pair's_order": {"agree": 1, "disagree": 0}}, "HISS against HSE06": {"on_each_member's_sign": {"agree": 2, "disagree": 0}, "on_each_pair's_order": {"agree": 1, "disagree": 0}, "mean_difference": 0.08, "mean_absolute_difference_as_percent_of_the_mean_size": 11.0, "mean_absolute_difference_in_changes_between_members_as_percent_of_their_mean_size": 5.5}, "r²SCAN against HSE06": {"on_each_member's_sign": {"agree": 2, "disagree": 0}, "on_each_pair's_order": {"agree": 1, "disagree": 0}, "mean_difference": -0.045, "mean_absolute_difference_as_percent_of_the_mean_size": 6.2, "mean_absolute_difference_in_changes_between_members_as_percent_of_their_mean_size": 12.3}}}, {"quantity": "the reverse barrier, in eV", "methods_and_checks": [{"for": ["0%: a dangling bond on Ga, backed by three N, with GaN"], "about": "Plane-wave PAW DFT, with waves that fade out about a cutoff of 510 eV and end at 561, the one k-point (¼, ¼, ¼) and 0.01 eV of Gaussian smearing. A learned potential proposed each route, and r²SCAN and HSE06 each relaxed its ends and its elastic band, unless a member's note says otherwise. The other hybrids are single points on HSE06's path, and the other functionals on r²SCAN's. Each member has its own lowest route, so the partner atoms can differ, as well as what the series changes. A route has a start and an end. Each is this route's own local minimum, with the reactants or the products side by side, and their lowest form can lie well under it. A site alone was relaxed once from the clean stack's structure, with no search for lower forms. Against 10 measured activation energies of H₂'s reaction with dangling bonds and of the H's loss, with zero-point terms, HSE06 was 0.35 eV off on average (16% of their size). That missed our marks, but beat predicting no change between like cases. The others' mean misses were: HISS 0.36 eV (17%), r²SCAN 0.39 eV (18%). At the Si and Ge of a channel, its barriers counted from H₂ in the gas were on average 0.33 eV too low (21%), and its energies to free an H atom 0.48 eV too high (18%). Some of the measured barriers count from H₂ dissolved in the oxide, which could move that first error by 0.1 eV (6%) either way. Those are all in Si, SiGe, SiC or SiO₂, and no other material's, passivant's or step's energy was checked. For Si₃N₄ on the polar faces of GaN, the HSE06 barrier for holes from amorphous Si₃N₄ into GaN, at its (0001) face, is 0.10 eV (23%) over the median of 4 laboratories' measurements, which span 1.6 eV. For Si₃N₄ on the polar faces of GaN, the HSE06 barrier for holes from GaN into amorphous Si₃N₄, at its (000-1) face, is 0.51 eV (11% of the latter layer's calculated gap) under the median of 2 laboratories' measurements. At the nitride's K centre (a dangling bond on Si with three N behind it), HSE06 had the neutral's spin on that Si, as measured, at 6 of 6 sites, and the measured negative U at 2 of 6 sites (with no value at 1). The mean of its two levels was 1.22 eV too low (27% of the gap). This is no independent check. "}, {"for": ["25%: a dangling bond on Al, backed by three N, with Al₀.₂₅Ga₀.₇₅N"], "about": "Plane-wave PAW DFT, with waves that fade out about a cutoff of 510 eV and end at 561, the one k-point (¼, ¼, ¼) and 0.01 eV of Gaussian smearing. A learned potential proposed each route, and r²SCAN and HSE06 each relaxed its ends and its elastic band, unless a member's note says otherwise. The other hybrids are single points on HSE06's path, and the other functionals on r²SCAN's. Each member has its own lowest route, so the partner atoms can differ, as well as what the series changes. A route has a start and an end. Each is this route's own local minimum, with the reactants or the products side by side, and their lowest form can lie well under it. A site alone was relaxed once from the clean stack's structure, with no search for lower forms. Against 10 measured activation energies of H₂'s reaction with dangling bonds and of the H's loss, with zero-point terms, HSE06 was 0.35 eV off on average (16% of their size). That missed our marks, but beat predicting no change between like cases. The others' mean misses were: HISS 0.36 eV (17%), r²SCAN 0.39 eV (18%). At the Si and Ge of a channel, its barriers counted from H₂ in the gas were on average 0.33 eV too low (21%), and its energies to free an H atom 0.48 eV too high (18%). Some of the measured barriers count from H₂ dissolved in the oxide, which could move that first error by 0.1 eV (6%) either way. Those are all in Si, SiGe, SiC or SiO₂, and no other material's, passivant's or step's energy was checked. For Si₃N₄ on the polar faces of Al₀.₂₅Ga₀.₇₅N, the HSE06 barrier for holes from Al₀.₂₅Ga₀.₇₅N into amorphous Si₃N₄, at its (0001) face, is 0.83 eV (19% of the latter layer's calculated gap) under one laboratory's measurement. For Si₃N₄ on the polar faces of Al₀.₂₅Ga₀.₇₅N, the HSE06 barrier for electrons from Al₀.₂₅Ga₀.₇₅N into amorphous Si₃N₄, at its (0001) face, is 0.70 eV (94%) over one laboratory's measurement. At the nitride's K centre (a dangling bond on Si with three N behind it), HSE06 had the neutral's spin on that Si, as measured, at 6 of 6 sites, and the measured negative U at 2 of 6 sites (with no value at 1). The mean of its two levels was 1.22 eV too low (27% of the gap). This is no independent check. "}], "members": [{"member": "0%: a dangling bond on Ga, backed by three N, with GaN", "HSE06": 0.96, "HISS": 1.11, "r²SCAN": 0.91}, {"member": "25%: a dangling bond on Al, backed by three N, with Al₀.₂₅Ga₀.₇₅N", "HSE06": 0.19, "HISS": 0.19, "r²SCAN": 0.2}], "agreement": {"margin": 0.05, "all methods": {"on_each_member's_sign": {"agree": 2, "disagree": 0}, "on_each_pair's_order": {"agree": 1, "disagree": 0}}, "HISS against HSE06": {"on_each_member's_sign": {"agree": 2, "disagree": 0}, "on_each_pair's_order": {"agree": 1, "disagree": 0}, "mean_difference": 0.075, "mean_absolute_difference_as_percent_of_the_mean_size": 13.0, "mean_absolute_difference_in_changes_between_members_as_percent_of_their_mean_size": 19.5}, "r²SCAN against HSE06": {"on_each_member's_sign": {"agree": 2, "disagree": 0}, "on_each_pair's_order": {"agree": 1, "disagree": 0}, "mean_difference": -0.02, "mean_absolute_difference_as_percent_of_the_mean_size": 5.2, "mean_absolute_difference_in_changes_between_members_as_percent_of_their_mean_size": 7.8}}}, {"quantity": "the reaction energy, in eV", "methods_and_checks": [{"for": ["0%: a dangling bond on Ga, backed by three N, with GaN"], "about": "Plane-wave PAW DFT, with waves that fade out about a cutoff of 510 eV and end at 561, the one k-point (¼, ¼, ¼) and 0.01 eV of Gaussian smearing. A learned potential proposed each route, and r²SCAN and HSE06 each relaxed its ends and its elastic band, unless a member's note says otherwise. The other hybrids are single points on HSE06's path, and the other functionals on r²SCAN's. Each member has its own lowest route, so the partner atoms can differ, as well as what the series changes. A route has a start and an end. Each is this route's own local minimum, with the reactants or the products side by side, and their lowest form can lie well under it. A site alone was relaxed once from the clean stack's structure, with no search for lower forms. Against 10 measured activation energies of H₂'s reaction with dangling bonds and of the H's loss, with zero-point terms, HSE06 was 0.35 eV off on average (16% of their size). That missed our marks, but beat predicting no change between like cases. The others' mean misses were: HISS 0.36 eV (17%), r²SCAN 0.39 eV (18%). At the Si and Ge of a channel, its barriers counted from H₂ in the gas were on average 0.33 eV too low (21%), and its energies to free an H atom 0.48 eV too high (18%). Some of the measured barriers count from H₂ dissolved in the oxide, which could move that first error by 0.1 eV (6%) either way. Those are all in Si, SiGe, SiC or SiO₂, and no other material's, passivant's or step's energy was checked. For Si₃N₄ on the polar faces of GaN, the HSE06 barrier for holes from amorphous Si₃N₄ into GaN, at its (0001) face, is 0.10 eV (23%) over the median of 4 laboratories' measurements, which span 1.6 eV. For Si₃N₄ on the polar faces of GaN, the HSE06 barrier for holes from GaN into amorphous Si₃N₄, at its (000-1) face, is 0.51 eV (11% of the latter layer's calculated gap) under the median of 2 laboratories' measurements. At the nitride's K centre (a dangling bond on Si with three N behind it), HSE06 had the neutral's spin on that Si, as measured, at 6 of 6 sites, and the measured negative U at 2 of 6 sites (with no value at 1). The mean of its two levels was 1.22 eV too low (27% of the gap). This is no independent check. "}, {"for": ["25%: a dangling bond on Al, backed by three N, with Al₀.₂₅Ga₀.₇₅N"], "about": "Plane-wave PAW DFT, with waves that fade out about a cutoff of 510 eV and end at 561, the one k-point (¼, ¼, ¼) and 0.01 eV of Gaussian smearing. A learned potential proposed each route, and r²SCAN and HSE06 each relaxed its ends and its elastic band, unless a member's note says otherwise. The other hybrids are single points on HSE06's path, and the other functionals on r²SCAN's. Each member has its own lowest route, so the partner atoms can differ, as well as what the series changes. A route has a start and an end. Each is this route's own local minimum, with the reactants or the products side by side, and their lowest form can lie well under it. A site alone was relaxed once from the clean stack's structure, with no search for lower forms. Against 10 measured activation energies of H₂'s reaction with dangling bonds and of the H's loss, with zero-point terms, HSE06 was 0.35 eV off on average (16% of their size). That missed our marks, but beat predicting no change between like cases. The others' mean misses were: HISS 0.36 eV (17%), r²SCAN 0.39 eV (18%). At the Si and Ge of a channel, its barriers counted from H₂ in the gas were on average 0.33 eV too low (21%), and its energies to free an H atom 0.48 eV too high (18%). Some of the measured barriers count from H₂ dissolved in the oxide, which could move that first error by 0.1 eV (6%) either way. Those are all in Si, SiGe, SiC or SiO₂, and no other material's, passivant's or step's energy was checked. For Si₃N₄ on the polar faces of Al₀.₂₅Ga₀.₇₅N, the HSE06 barrier for holes from Al₀.₂₅Ga₀.₇₅N into amorphous Si₃N₄, at its (0001) face, is 0.83 eV (19% of the latter layer's calculated gap) under one laboratory's measurement. For Si₃N₄ on the polar faces of Al₀.₂₅Ga₀.₇₅N, the HSE06 barrier for electrons from Al₀.₂₅Ga₀.₇₅N into amorphous Si₃N₄, at its (0001) face, is 0.70 eV (94%) over one laboratory's measurement. At the nitride's K centre (a dangling bond on Si with three N behind it), HSE06 had the neutral's spin on that Si, as measured, at 6 of 6 sites, and the measured negative U at 2 of 6 sites (with no value at 1). The mean of its two levels was 1.22 eV too low (27% of the gap). This is no independent check. "}], "members": [{"member": "0%: a dangling bond on Ga, backed by three N, with GaN", "HSE06": -0.6, "HISS": -0.65, "r²SCAN": -0.64}, {"member": "25%: a dangling bond on Al, backed by three N, with Al₀.₂₅Ga₀.₇₅N", "HSE06": 0.9, "HISS": 0.96, "r²SCAN": 0.89}], "agreement": {"margin": 0.05, "all methods": {"on_each_member's_sign": {"agree": 2, "disagree": 0}, "on_each_pair's_order": {"agree": 1, "disagree": 0}}, "HISS against HSE06": {"on_each_member's_sign": {"agree": 2, "disagree": 0}, "on_each_pair's_order": {"agree": 1, "disagree": 0}, "mean_difference": 0.005, "mean_absolute_difference_as_percent_of_the_mean_size": 7.3, "mean_absolute_difference_in_changes_between_members_as_percent_of_their_mean_size": 7.3}, "r²SCAN against HSE06": {"on_each_member's_sign": {"agree": 2, "disagree": 0}, "on_each_pair's_order": {"agree": 1, "disagree": 0}, "mean_difference": -0.025, "mean_absolute_difference_as_percent_of_the_mean_size": 3.3, "mean_absolute_difference_in_changes_between_members_as_percent_of_their_mean_size": 2.0}}}]}